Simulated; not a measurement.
{"formula": "Sc5NbN6", "space_group": "C2/m", "property": "electric field gradients and quadrupole couplings", "method": {"name": "r²SCAN", "program": "dft", "known_error": "In our tests on 74 crystals, 83 quadrupole couplings of various elements lay typically 10% from the measured ones, and within 25% four times in five, though small ones can be far off."}, "notes": ["The gradients are for atoms at rest. Vzz is the tensor's principal value of largest size. A coupling is the size of eQVzz/h, for the isotope's tabulated quadrupole moment Q (Stone, IAEA, INDC(NDS)-0833, 2021). A site's number counts its element's sites in the structure's order."], "caution": "Some of these results are doubtful; see the notes after them.", "values": {"sites": {"Sc1": {"Vzz_1e21_V_per_m2": 1.62, "asymmetry": 0.19, "isotope": "45Sc", "quadrupole_coupling_size_MHz": 8.62, "highest_NQR_line_MHz": 1.84}, "Sc2": {"Vzz_1e21_V_per_m2": -0.75, "asymmetry": 0.03, "isotope": "45Sc", "quadrupole_coupling_size_MHz": 4.0, "highest_NQR_line_MHz": 0.857}, "Sc3": {"Vzz_1e21_V_per_m2": -0.12, "asymmetry": 0.53, "isotope": "45Sc", "quadrupole_coupling_size_MHz": 0.628, "highest_NQR_line_MHz": 0.131}, "Nb": {"Vzz_1e21_V_per_m2": 0.52, "asymmetry": 0.53, "Vzz_axis": "at 28° to its shortest bond (to N)", "isotope": "93Nb", "quadrupole_coupling_size_MHz": 4.0, "highest_NQR_line_MHz": 0.651}, "N1": {"Vzz_1e21_V_per_m2": 0.41, "asymmetry": 0.66, "isotope": "14N", "quadrupole_coupling_size_MHz": 0.204, "highest_NQR_line_MHz": 0.186}, "N2": {"Vzz_1e21_V_per_m2": 0.39, "asymmetry": 0.45, "isotope": "14N", "quadrupole_coupling_size_MHz": 0.195, "highest_NQR_line_MHz": 0.168}}}, "structure": {"cell": {"a": 5.471, "b": 9.471, "c": 5.47, "beta": 109.46}, "sites": [["Sc", "2a", 0, 0, 0], ["Sc", "4g", 0, 0.3324, 0], ["Sc", "4h", 0, 0.1667, 0.5], ["Nb", "2d", 0, 0.5, 0.5], ["N", "4i", 0.256, 0, 0.7459], ["N", "8j", 0.2451, 0.3368, 0.7452]], "relaxed_in": "r²SCAN", "starting_structure": "a calculated one from the Alexandria database"}, "ground_state": {"method": "r²SCAN", "program": "dft", "energy_above_hull_meV_per_atom": 23, "magnetic_order": "none"}, "notes_on_the_results": {"notes": ["At Nb, a coarser mesh of k-points changes the gradient by 14%.", "By Löwdin's projections, Nb's d orbitals hold 3.63 electrons, and dxy + dx²−y² − (dxz + dyz)/2 − dz² is +0.03, with z along the axis of Vzz. These counts move charge from anions to cations, so they compare only between sites with like neighbours, and to about 0.03 electron. A positive imbalance makes Vzz more positive, but uneven p orbitals, which aren't counted, often outweigh it.", "At Sc1, Sc2, Sc3, N1 and N2, a coarser mesh of k-points may change the gradient by up to a quarter, or by 0.04 × 10²¹ V/m² where it is small."]}, "run_times": {"this_property": ["r²SCAN single point with electric field gradients, 2 runs (12 atoms): 10 s (9×9×9 k-mesh) and 17 s (1,584 k-points) on 16 vCPUs (AMD EPYC).", "r²SCAN single point (12 atoms, 9×9×9 k-mesh): 16 s on 16 vCPUs (AMD EPYC).", "Together these used 11 vCPU-minutes."]}}